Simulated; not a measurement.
{"formula": "NiGeAsO6", "space_group": "P-31c", "property": "a calculation that gave no result", "of": {"calculation": "a search for hops corrected by DFT", "settings": {"ion": "O", "by": "vacancy", "directions": 1}}, "method": {"name": "a search for hops corrected by DFT, for the crystal as relaxed in r²SCAN+U (U = 2.4 eV on Ni)", "program": "UPET 0.3.1, and the DFT code"}, "notes": ["The remaining notes are on the crystal's structure and ground state.", "r²SCAN+U can choose the wrong magnetic order, or give one to a crystal that really has none."], "caution": "The crystal's structure or ground state is in some doubt; see the notes after the results.", "structure": {"cell": {"a": 4.842, "c": 8.59}, "sites": [["Ni", "2b", 0, 0, 0], ["Ge", "2c", "1/3", "2/3", 0.25], ["As", "2d", "2/3", "1/3", 0.25], ["O", "12i", 0.0086, 0.3585, 0.6338]], "relaxed_in": "r²SCAN+U (U = 2.4 eV on Ni)", "starting_structure": "a calculated one from the Alexandria database"}, "ground_state": {"method": "r²SCAN+U", "program": "dft", "energy_above_hull_meV_per_atom": 121, "magnetic_order": "ferromagnetic"}, "notes_on_the_results": {"notes": ["No barrier is given for O by vacancies, since DFT didn't settle the saddle in 10 steps from the learned potential's structure. The search ran in the learned potential PET-OMat, in a supercell of 72 atoms that repeats every 8.6 Å, with the crystal's lattice held. The vacancy is neutral, since the crystal is a metal. As the potential relaxes it in this supercell, without DFT, the vacancy can rest in several forms. The lowest turned up only along one of the paths, and is split, with one O between two empty sites that lie 2.77 Å apart (that O has 1 O at 1.27 Å, and 1 atom of Ge has moved 1.8 Å). Another, which is 0.55 eV higher, is on a single site. Energies are counted from the vacancy's lowest form, and the potential's values, in the same supercell, are in brackets. Those values and all of the potential's other figures below come from structures that the potential relaxed and DFT didn't. The hops calculated in r²SCAN+U are one of 2.45 Å in the bc plane, with its saddle at 1.38 eV (1.47); one of 2.87 Å, at 2.80 eV (1.62). DFT's steps broke off before they had settled the saddle at 2.80 eV, so that energy is only the last step's, and is no result. The potential's own energies, on structures that it relaxed and DFT didn't, give 1.62 eV in this supercell. DFT has no energy for the saddle that limits the path, so none of its figures counts as a value. The potential's own figures are also in doubt, since the vacancy's forms shift against each other by 0.16 eV between supercells of 72 and 216 atoms. Within one search, any second potential only recalculates the energies, with no atom moved, and its figures aren't given here.", "The remaining notes are on the crystal's structure and ground state.", "The Ni ions lie on a symmetry axis and, by a rough count from the net moment, may have their d level partly filled. Uniform strains that split it led to no clearly lower state, but no run started from a Jahn–Teller distortion that alternates from ion to ion. So r²SCAN+U could have missed a gap that needs such a distortion, or an order of the orbitals or charges.", "The crystal comes out as a metal with its U, which suits insulators: a U favours moments, and an order of charges or orbitals that would open a gap can be missed."]}, "run_times": {"this_calculation": ["The learned potential PET-OMat, relaxations and nudged elastic bands for a vacancy's hops, then single points of the smaller cell in MACE-MPA-0 (71 atoms, at least 7 paths, minima and saddles relaxed again with 215 atoms): 1.8 h on 16 vCPUs (AMD EPYC).", "The learned potential PET-OMat, finite-difference Hessian to precondition DFT's steps, 3 runs (71 atoms): 52 to 56 s each on 4 vCPUs, summing to 2.7 min.", "r²SCAN+U single point, 16 runs (71 atoms, 96 k-points, spin-polarised): 6.3 to 12 min each on 16 vCPUs (Intel Xeon), summing to 2.6 h.", "Together these used 71 vCPU-hours."]}}